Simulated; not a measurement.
{"series": "Films of Pt5AgSi (space group P4/mmm) with diffuse faces", "what_changes": "the face and the current's direction", "about": "These values are gathered from the members' own records, and the series may have further members that aren't given here. A pair of members is compared in the methods that have both. The methods disagree on it if two put it in opposite orders, each by more than any stated margin, and it's otherwise too close to tell if one is within that margin. Signs are counted likewise. A percentage is null where the mean size is within the margin. Agreement between methods doesn't show that they're right.", "quantities": [{"quantity": "the resistivity at 10 nm and 295 K, in µΩ cm", "methods_and_checks": ["Plane-wave PAW DFT, on perfect crystals, each at its functional's own 0 K lattice. Each film or square line is a flawless single crystal at 295 K, with the bulk's bands, and with walls that are assumed to scatter every electron diffusely. Grain boundaries, liners, surface states and confinement are left out, so the narrowest widths only show that model's limit. It's solved in the relaxation-time approximation, in which each state takes the transport time of the nearest patch of the Fermi surface in the bulk's full Boltzmann solution for scattering by phonons. A mean is over 192 evenly spread orientations, as for long grains in series. This model passed its lab check on elemental metals' films. With diffuse faces the main method differed from 16 measured rises in resistivity of thin single-crystal films, of 6 elemental metals and nearly all from one laboratory, by 39% on average (12 too low), where our limit for passing is 50%, and gave about half of the one magnet's. It differed from 12 less certain values by a factor of 1.5 on average. An earlier study of this model missed a stricter limit on more films. Lines are unchecked. No compound has a firm check. The indices count a conventional cell whose a, b and c are 3.93, 3.93 and 7.10 Å."], "members": [{"member": "(001), with the current along [100]", "r²SCAN": 16.0, "PBEsol": 14.9, "RPBE": 17.5, "r²SCAN with spin–orbit coupling": 18.7}, {"member": "(001), with the current at right angles to [100]", "r²SCAN": 16.0, "PBEsol": 14.9, "RPBE": 17.5, "r²SCAN with spin–orbit coupling": 18.7}, {"member": "(100), with the current along [010]", "r²SCAN": 18.3, "PBEsol": 17.3, "RPBE": 20.0, "r²SCAN with spin–orbit coupling": 21.6}, {"member": "(100), with the current at right angles to [010]", "r²SCAN": 18.9, "PBEsol": 19.3, "RPBE": 22.0, "r²SCAN with spin–orbit coupling": 33.2}, {"member": "(110), with the current along [1-10]", "r²SCAN": 16.2, "PBEsol": 14.8, "RPBE": 17.9, "r²SCAN with spin–orbit coupling": 19.8}, {"member": "(110), with the current at right angles to [1-10]", "r²SCAN": 19.4, "PBEsol": 19.7, "RPBE": 22.6, "r²SCAN with spin–orbit coupling": 34.7}, {"member": "(101), with the current along [010]", "r²SCAN": 18.4, "PBEsol": 17.3, "RPBE": 20.0, "r²SCAN with spin–orbit coupling": 21.5}, {"member": "(101), with the current at right angles to [010]", "r²SCAN": 19.1, "PBEsol": 18.8, "RPBE": 21.8, "r²SCAN with spin–orbit coupling": 31.2}, {"member": "(111), with the current along [1-10]", "r²SCAN": 16.1, "PBEsol": 14.7, "RPBE": 17.7, "r²SCAN with spin–orbit coupling": 19.4}, {"member": "(111), with the current at right angles to [1-10]", "r²SCAN": 19.0, "PBEsol": 18.9, "RPBE": 21.9, "r²SCAN with spin–orbit coupling": 32.1}], "agreement": {"margin": 0.2, "all methods": {"on_each_member's_sign": {"agree": 10, "disagree": 0}, "on_each_pair's_order": {"agree": 35, "disagree": 0, "too_close_to_tell": 10}}, "PBEsol against r²SCAN": {"on_each_member's_sign": {"agree": 10, "disagree": 0}, "on_each_pair's_order": {"agree": 35, "disagree": 0, "too_close_to_tell": 10}, "mean_difference": -0.68, "mean_absolute_difference_as_percent_of_the_mean_size": 4.6, "mean_absolute_difference_in_changes_between_members_as_percent_of_their_mean_size": 47.5}, "RPBE against r²SCAN": {"on_each_member's_sign": {"agree": 10, "disagree": 0}, "on_each_pair's_order": {"agree": 35, "disagree": 0, "too_close_to_tell": 10}, "mean_difference": 2.15, "mean_absolute_difference_as_percent_of_the_mean_size": 12.1, "mean_absolute_difference_in_changes_between_members_as_percent_of_their_mean_size": 48.4}, "r²SCAN with spin–orbit coupling against r²SCAN": {"on_each_member's_sign": {"agree": 10, "disagree": 0}, "on_each_pair's_order": {"agree": 35, "disagree": 0, "too_close_to_tell": 10}, "mean_difference": 7.35, "mean_absolute_difference_as_percent_of_the_mean_size": 41.4, "mean_absolute_difference_in_changes_between_members_as_percent_of_their_mean_size": 361.7}}}]}